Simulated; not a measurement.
{"material": "Os on ZnSe(001)", "family": "semiconductors under one contact", "design": {"semiconductor": "ZnSe", "face": "(001)", "contact": "Os"}, "name": "Os on ZnSe(001)", "semiconductor": "ZnSe", "semiconductor_face": "(001)", "contact": "Os", "contact_structure": "hcp", "contact_space_group": "P6_3/mmc", "spin": "none, so any magnetic order is left out", "terminating_element": null, "segregated_element": null, "method": "Periodic cells of alternating semiconductor and contact, each with two interfaces and its own orientation of the contact, which takes the strain. The learned potential PET-MAD chose each cell's endings and arrangement. Our DFT code then relaxed all but the semiconductor's middle in r²SCAN (PAW, 480 eV). A barrier joins r²SCAN's Fermi level to the bulk's HSE06 band edges through the electrostatic potential in that middle, with spin–orbit coupling in the valence edge. It and the interface energy are means of the cell's two interfaces. The interface energy is against the bulk semiconductor and the strained contact, whose strain energy is the learned potential's, at the chemical potentials given, and against the pure element for any added atoms. A relaxation has settled once its forces are under 0.12 eV/Å and the next step promises under 0.03 eV, or once they are under 0.35 eV/Å and two steps have gained under 0.03 eV.", "check_against_measurements": {"summary": "The calculated electron barriers were compared with 84 published values, for cleanly laid metals and a few silicides on 16 semiconductors, and their difference between two semiconductors under one contact was 0.42 eV off (root mean square), or 0.38 eV without two partly finished cases. Diamond, SiC, GaN and ZnO were then set aside, as their barriers had been 0.6 to 1.2 eV off in separate checks of changing the contact, and on the other eleven it was 0.30 eV off, against 0.58 eV for predicting none, with barriers that were 0.16 eV too low on average, and nearly 0.4 eV on ZnS, ZnTe and CdTe. The difference between two contacts on one III–V crystal was worse than predicting none, and so was that between two nitrides or other such compounds on Si or Ge. On Ge, counting a later comparison, six of the seven contacts that were calculated under 0.35 eV measure 0.49 to 0.60. The ordered alloys, InAs, GaSb, AlSb, AlP, BP, BAs, BeTe, CdSe, the polar faces of CdS, compound contacts on any of these but Si and Ge, hole barriers, interface energies and the effect of changing the face are unchecked.", "properties": {"electron barrier": {"bar": "missed, with an error in a change of 0.42 eV, against a bar of 0.40 and 1.50 for predicting no change, once two partly finished cases are counted", "least_change_taken_as_resolved": "0.45 eV"}}, "failed": {"a barrier's change between two contacts on one III–V crystal": "an error in a change of 0.22 eV, against a bar of 0.40 and 0.17 for predicting no change", "a barrier's change between two nitrides or other such compounds on Si or Ge": "an error in a change of 0.36 eV, against a bar of 0.40 and 0.26 for predicting no change"}}, "notes": ["every interface is clean and at 0 K; the search lets the outer 3 to 4 Å of each crystal mix, which for a reactive metal can take up most or all of the contact, as that may be only 11 Å thick", "the search is short and can miss the lowest arrangement, and the barriers have no image lowering or band bending", "the k-mesh is shifted to leave out the zone's centre, so states at a band's very edge aren't sampled; a negative barrier means that the Fermi level lies in the band, and its size is rough", "VASP supplied the band edges' small steps from the k-mesh to the true extrema, and the spin–orbit shift"], "caution": "Some of these results are doubtful; see the notes after them.", "electron_barrier_eV": 1.64, "hole_barrier_eV": 0.65, "hse06_band_gap_eV": 2.29, "interface_energy_J_per_m2": 2.36, "values_are": "means over the cells", "cells_without_a_result": 0, "barrier_standard_error_eV": 0.13, "barrier_standard_error_is": "from these cells' scatter", "chemical_potentials_against_the_elements_eV": {"Zn": -0.85, "Se": -0.85, "Os": 0.0}, "cells": [{"contact_face": "(0001)", "contact_strains_percent": [1.4, -2.4], "area_angstrom2": 96.3, "formula": "Os120Se53Zn46", "electron_barrier_eV": 1.66, "hole_barrier_eV": 0.64, "interface_energy_J_per_m2": 2.35, "rough_electron_barriers_at_the_semiconductors_upper_and_lower_faces_from_the_field_in_its_middle_eV": [1.54, 1.77], "k_mesh": [4, 2, 1], "largest_force_eV_per_angstrom": 0.08, "relaxation_settled": true, "thickest_mixed_layer_angstrom": 0.0, "contact_atoms": 120, "contact_atoms_over_3.6_angstrom_from_the_semiconductors": 90, "structure_from_the_learned_potential": {"lattice_angstrom": [[-8.015, 0.0, 0.0], [-4.007, -12.022, 0.0], [3.824, 3.059, 41.384]], "species": ["Os", "Os", "Os", "Os", "Os", "Os", "Os", "Os", "Os", "Os", "Os", "Os", "Os", "Os", "Os", "Os", "Os", "Os", "Os", "Os", "Os", "Os", "Os", "Os", "Os", "Os", "Os", "Os", "Os", "Os", "Se", "Se", "Se", "Se", "Se", "Zn", "Zn", "Se", "Zn", "Zn", "Zn", "Se", "Se", "Se", "Se", "Se", "Se", "Zn", "Zn", "Zn", "Zn", "Zn", "Zn", "Se", "Se", "Se", "Se", "Se", "Se", "Zn", "Zn", "Zn", "Zn", "Zn", "Zn", "Se", "Se", "Se", "Se", "Se", "Se", "Zn", "Zn", "Zn", "Zn", "Zn", "Zn", "Se", "Se", "Se", "Se", "Se", "Se", "Zn", "Zn", "Zn", "Zn", "Zn", "Zn", "Se", "Se", "Se", "Se", "Se", "Se", "Zn", "Zn", "Zn", "Zn", "Zn", "Zn", "Se", "Se", "Se", "Se", "Se", "Se", "Zn", "Zn", "Zn", "Zn", "Zn", "Zn", "Se", "Se", "Se", "Se", "Se", "Se", "Zn", "Zn", "Zn", "Zn", "Zn", "Se", "Se", "Se", "Se", "Se", "Os", "Os", "Os", "Os", "Os", "Os", "Os", "Os", "Os", "Os", "Os", "Os", "Os", "Os", "Os", "Os", "Os", "Os", "Os", "Os", "Os", "Os", "Os", "Os", "Os", "Os", "Os", "Os", "Os", "Os", "Os", "Os", "Os", "Os", "Os", "Os", "Os", "Os", "Os", "Os", "Os", "Os", "Os", "Os", "Os", "Os", "Os", "Os", "Os", "Os", "Os", "Os", "Os", "Os", "Os", "Os", "Os", "Os", "Os", "Os", "Os", "Os", "Os", "Os", "Os", "Os", "Os", "Os", "Os", "Os", "Os", "Os", "Os", "Os", "Os", "Os", "Os", "Os", "Os", "Os", "Os", "Os", "Os", "Os", "Os", "Os", "Os", "Os", "Os", "Os"], "cartesian_positions_angstrom": [[-2.708, -3.255, -15.369], [-6.703, -10.456, -15.328], [-5.378, -3.261, -15.334], [-9.371, -5.656, -15.338], [-4.04, -0.849, -15.324], [-4.032, -5.662, -15.331], [-2.712, -8.066, -15.33], [-8.043, -3.236, -15.322], [-8.047, -8.063, -15.312], [-6.7, -5.647, -15.315], [-4.033, -10.457, -15.311], [-9.377, -10.468, -15.307], [-1.351, -0.841, -15.301], [-5.375, -8.051, -15.31], [-6.713, -0.838, -15.279], [-2.678, -4.812, -13.263], [-4.032, -2.44, -13.244], [-2.712, -0.031, -13.239], [-1.374, -2.457, -13.237], [-9.374, -7.228, -13.236], [-8.047, -4.857, -13.23], [-5.379, -9.634, -13.213], [-10.702, -9.637, -13.214], [-8.035, -9.65, -13.207], [-6.741, -7.218, -13.197], [-5.357, -4.822, -13.2], [-6.73, -2.45, -13.183], [-5.348, -0.038, -13.18], [-4.021, -7.229, -13.18], [-8.052, -0.067, -13.078], [-3.918, -0.965, -11.277], [-3.889, -5.597, -11.261], [-8.152, -6.307, -11.243], [-8.168, -1.768, -11.222], [-4.052, -10.389, -11.233], [-5.601, -7.746, -10.93], [-6.121, -3.618, -10.889], [-8.121, -9.553, -10.761], [-9.724, -11.234, -10.315], [-6.234, -10.2, -9.283], [-9.958, -6.006, -9.1], [-6.029, -4.282, -8.62], [-1.987, -3.77, -8.631], [-5.882, -7.969, -8.516], [-10.072, -8.209, -8.467], [-6.072, -0.403, -8.367], [-2.014, -0.287, -8.409], [-4.018, -3.927, -7.245], [-7.999, -3.922, -7.214], [-8.072, -7.977, -7.079], [-8.052, -12.062, -7.072], [-4.046, -12.008, -7.046], [-3.932, -7.956, -6.972], [-8.007, -5.961, -5.707], [-8.012, -2.023, -5.637], [-4.011, -5.917, -5.671], [-4.016, -2.042, -5.644], [-8.005, -10.008, -5.684], [-4.015, -10.003, -5.635], [-6.011, -10.018, -4.25], [-6.011, -6.011, -4.25], [-10.018, -10.018, -4.25], [-2.004, -6.011, -4.25], [-2.004, -2.004, -4.25], [-6.011, -2.004, -4.25], [-6.011, -8.014, -2.834], [-6.011, -4.007, -2.834], [-10.018, -8.014, -2.834], [-2.004, -4.007, -2.834], [-2.004, 0.0, -2.834], [-6.011, 0.0, -2.834], [0.0, 0.0, -1.417], [-4.007, -8.014, -1.417], [-4.007, 0.0, -1.417], [-8.014, -8.014, -1.417], [-8.014, -4.007, -1.417], [-4.007, -4.007, -1.417], [-4.007, -10.018, 0.0], [-4.007, -6.011, 0.0], [-8.014, -10.018, 0.0], [-8.014, -6.011, 0.0], [-8.014, -2.004, 0.0], [-4.007, -2.004, 0.0], [-6.011, -2.004, 1.417], [-10.018, -10.018, 1.417], [-2.004, -2.004, 1.417], [-6.011, -10.018, 1.417], [-6.011, -6.011, 1.417], [-2.004, -6.011, 1.417], [-6.011, 0.0, 2.834], [-10.018, -8.014, 2.834], [-2.004, 0.0, 2.834], [-6.011, -8.014, 2.834], [-6.011, -4.007, 2.834], [-2.004, -4.007, 2.834], [-4.007, -4.007, 4.25], [-4.007, 0.0, 4.25], [-8.014, -4.007, 4.25], [0.0, 0.0, 4.25], [-4.007, -8.014, 4.25], [-8.014, -8.014, 4.25], [-4.023, -2.008, 5.665], [-8.051, -10.012, 5.643], [-7.997, -2.011, 5.632], [-4.01, -10.018, 5.6], [-4.018, -5.998, 5.715], [-8.049, -6.023, 5.733], [-6.012, -10.028, 6.997], [-10.068, -10.119, 7.038], [-1.992, -1.951, 7.059], [-6.04, -2.065, 7.137], [-6.043, -5.976, 7.2], [-2.055, -5.927, 7.207], [-5.768, -8.086, 8.42], [-5.882, -11.978, 8.432], [-6.264, -0.024, 8.468], [-1.754, -3.888, 8.5], [-10.169, -8.142, 8.59], [-5.726, -3.982, 8.606], [-7.917, -8.243, 9.283], [-8.07, -11.993, 9.178], [-6.611, -3.69, 10.782], [-1.541, -3.5, 10.803], [-11.005, -8.824, 10.863], [-8.108, -10.118, 10.963], [-3.013, -5.84, 11.096], [-8.218, -0.828, 11.094], [-4.191, -1.835, 11.138], [-6.888, -6.617, 11.17], [-8.208, -2.573, 12.911], [-9.548, -9.84, 13.022], [-2.882, -7.372, 13.06], [-5.547, -2.636, 13.049], [-9.592, -5.038, 13.058], [-4.224, -9.816, 13.072], [-2.871, -2.634, 13.053], [-6.86, -9.851, 13.075], [-6.898, -5.015, 13.064], [-6.895, -0.195, 13.068], [-1.518, -0.176, 13.067], [-5.557, -7.437, 13.087], [-4.21, -0.213, 13.053], [-4.221, -5.042, 13.096], [-8.228, -7.42, 13.1], [-1.53, -1.801, 15.131], [-6.891, -1.802, 15.136], [-8.229, -9.023, 15.159], [-10.895, -9.012, 15.174], [-4.212, -11.406, 15.159], [-2.879, -4.199, 15.158], [-8.227, -4.182, 15.166], [-4.223, -6.605, 15.179], [-9.551, -11.391, 15.173], [-5.542, -9.006, 15.193], [-4.214, -1.784, 15.167], [-9.565, -6.602, 15.186], [-6.892, -6.608, 15.189], [-5.57, -4.186, 15.188], [-6.891, -11.398, 15.183], [-2.877, -2.598, 17.35], [-5.553, -2.593, 17.358], [-4.219, -5.002, 17.369], [-8.224, -2.595, 17.349], [-6.894, -5.003, 17.366], [-5.554, -7.408, 17.375], [-9.562, -5.0, 17.363], [-8.226, -7.415, 17.367], [-6.888, -9.81, 17.372], [-2.882, -7.409, 17.367], [-9.559, -9.812, 17.369], [-4.217, -0.195, 17.367], [-4.215, -9.815, 17.371], [-6.886, -0.198, 17.356], [-1.543, -0.2, 17.354], [-2.884, -4.188, 19.527], [-5.556, -4.189, 19.529], [-4.218, -6.595, 19.535], [-8.228, -4.188, 19.529], [-6.892, -6.596, 19.536], [-5.554, -9.0, 19.535], [-9.562, -6.595, 19.533], [-8.226, -8.999, 19.536], [-6.889, -11.405, 19.529], [-10.896, -8.998, 19.535], [-9.562, -11.404, 19.53], [-4.217, -1.787, 19.527], [-4.218, -11.406, 19.526], [-6.89, -1.786, 19.526], [-1.546, -1.787, 19.524], [-2.882, -2.599, 21.7], [-5.552, -2.599, 21.699], [-4.219, -5.002, 21.702], [-8.226, -2.598, 21.695], [-6.891, -5.003, 21.7], [-5.555, -7.408, 21.707], [-9.564, -5.002, 21.701], [-8.226, -7.409, 21.707], [-6.891, -9.81, 21.706], [-2.882, -7.407, 21.708], [-9.56, -9.809, 21.705], [-4.218, -0.193, 21.702], [-4.218, -9.81, 21.702], [-6.89, -0.194, 21.698], [-1.549, -0.195, 21.698], [-2.886, -4.19, 23.871], [-5.557, -4.196, 23.866], [-4.221, -6.595, 23.873], [-8.23, -4.189, 23.862], [-6.89, -6.598, 23.872], [-5.558, -9.001, 23.875], [-9.561, -6.59, 23.872], [-8.224, -8.999, 23.888], [-6.892, -11.394, 23.871], [-10.896, -9.002, 23.874], [-9.562, -11.396, 23.864], [-4.215, -1.783, 23.87], [-4.226, -11.399, 23.856], [-6.89, -1.792, 23.858], [-1.548, -1.789, 23.864]]}, "structure_relaxed_in_r2scan": {"lattice_angstrom": [[-8.015, 0.0, 0.0], [-4.007, -12.022, 0.0], [3.811, 3.067, 41.354]], "species": ["Os", "Os", "Os", "Os", "Os", "Os", "Os", "Os", "Os", "Os", "Os", "Os", "Os", "Os", "Os", "Os", "Os", "Os", "Os", "Os", "Os", "Os", "Os", "Os", "Os", "Os", "Os", "Os", "Os", "Os", "Se", "Se", "Se", "Se", "Se", "Zn", "Zn", "Se", "Zn", "Zn", "Zn", "Se", "Se", "Se", "Se", "Se", "Se", "Zn", "Zn", "Zn", "Zn", "Zn", "Zn", "Se", "Se", "Se", "Se", "Se", "Se", "Zn", "Zn", "Zn", "Zn", "Zn", "Zn", "Se", "Se", "Se", "Se", "Se", "Se", "Zn", "Zn", "Zn", "Zn", "Zn", "Zn", "Se", "Se", "Se", "Se", "Se", "Se", "Zn", "Zn", "Zn", "Zn", "Zn", "Zn", "Se", "Se", "Se", "Se", "Se", "Se", "Zn", "Zn", "Zn", "Zn", "Zn", "Zn", "Se", "Se", "Se", "Se", "Se", "Se", "Zn", "Zn", "Zn", "Zn", "Zn", "Zn", "Se", "Se", "Se", "Se", "Se", "Se", "Zn", "Zn", "Zn", "Zn", "Zn", "Se", "Se", "Se", "Se", "Se", "Os", "Os", "Os", "Os", "Os", "Os", "Os", "Os", "Os", "Os", "Os", "Os", "Os", "Os", "Os", "Os", "Os", "Os", "Os", "Os", "Os", "Os", "Os", "Os", "Os", "Os", "Os", "Os", "Os", "Os", "Os", "Os", "Os", "Os", "Os", "Os", "Os", "Os", "Os", "Os", "Os", "Os", "Os", "Os", "Os", "Os", "Os", "Os", "Os", "Os", "Os", "Os", "Os", "Os", "Os", "Os", "Os", "Os", "Os", "Os", "Os", "Os", "Os", "Os", "Os", "Os", "Os", "Os", "Os", "Os", "Os", "Os", "Os", "Os", "Os", "Os", "Os", "Os", "Os", "Os", "Os", "Os", "Os", "Os", "Os", "Os", "Os", "Os", "Os", "Os"], "cartesian_positions_angstrom": [[-2.695, -3.267, -15.361], [-6.69, -10.472, -15.322], [-5.364, -3.268, -15.334], [-9.367, -5.661, -15.333], [-4.027, -0.864, -15.339], [-4.024, -5.678, -15.335], [-2.697, -8.079, -15.323], [-8.031, -3.248, -15.347], [-8.035, -8.074, -15.322], [-6.691, -5.657, -15.324], [-4.021, -10.466, -15.326], [-9.372, -10.48, -15.304], [-1.344, -0.846, -15.314], [-5.364, -8.065, -15.318], [-6.703, -0.846, -15.292], [-2.689, -4.819, -13.264], [-4.016, -2.424, -13.245], [-2.721, -0.039, -13.255], [-1.352, -2.454, -13.265], [-9.36, -7.225, -13.258], [-8.044, -4.859, -13.24], [-5.378, -9.644, -13.221], [-10.702, -9.65, -13.226], [-8.031, -9.659, -13.213], [-6.736, -7.218, -13.225], [-5.353, -4.823, -13.203], [-6.729, -2.446, -13.212], [-5.338, -0.051, -13.205], [-4.015, -7.211, -13.19], [-8.045, -0.064, -13.061], [-3.884, -0.966, -11.262], [-3.892, -5.602, -11.247], [-8.119, -6.329, -11.26], [-8.157, -1.794, -11.232], [-4.044, -10.341, -11.221], [-5.614, -7.833, -10.955], [-6.109, -3.66, -10.905], [-8.153, -9.495, -10.719], [-9.683, -11.27, -10.401], [-6.335, -10.169, -9.204], [-9.996, -6.005, -8.887], [-6.036, -4.256, -8.619], [-1.99, -3.755, -8.624], [-5.876, -7.936, -8.52], [-10.069, -8.23, -8.447], [-6.083, -0.387, -8.411], [-2.019, -0.281, -8.439], [-4.026, -3.918, -7.23], [-8.0, -3.903, -7.192], [-8.071, -7.984, -7.05], [-8.068, -12.072, -7.096], [-4.049, -12.003, -7.068], [-3.94, -7.976, -6.95], [-8.006, -5.954, -5.705], [-8.01, -2.005, -5.638], [-4.01, -5.92, -5.675], [-4.019, -2.032, -5.645], [-8.003, -10.022, -5.686], [-4.016, -10.018, -5.634], [-6.011, -10.018, -4.25], [-6.011, -6.011, -4.25], [-10.018, -10.018, -4.25], [-2.004, -6.011, -4.25], [-2.004, -2.004, -4.25], [-6.011, -2.004, -4.25], [-6.011, -8.014, -2.834], [-6.011, -4.007, -2.834], [-10.018, -8.014, -2.834], [-2.004, -4.007, -2.834], [-2.004, 0.0, -2.834], [-6.011, 0.0, -2.834], [0.0, 0.0, -1.417], [-4.007, -8.014, -1.417], [-4.007, 0.0, -1.417], [-8.014, -8.014, -1.417], [-8.014, -4.007, -1.417], [-4.007, -4.007, -1.417], [-4.007, -10.018, 0.0], [-4.007, -6.011, 0.0], [-8.014, -10.018, 0.0], [-8.014, -6.011, 0.0], [-8.014, -2.004, 0.0], [-4.007, -2.004, 0.0], [-6.011, -2.004, 1.417], [-10.018, -10.018, 1.417], [-2.004, -2.004, 1.417], [-6.011, -10.018, 1.417], [-6.011, -6.011, 1.417], [-2.004, -6.011, 1.417], [-6.011, 0.0, 2.834], [-10.018, -8.014, 2.834], [-2.004, 0.0, 2.834], [-6.011, -8.014, 2.834], [-6.011, -4.007, 2.834], [-2.004, -4.007, 2.834], [-4.007, -4.007, 4.25], [-4.007, 0.0, 4.25], [-8.014, -4.007, 4.25], [0.0, 0.0, 4.25], [-4.007, -8.014, 4.25], [-8.014, -8.014, 4.25], [-4.018, -2.013, 5.68], [-8.054, -10.012, 5.654], [-7.996, -2.017, 5.628], [-4.005, -10.018, 5.597], [-4.006, -6.0, 5.726], [-8.031, -6.026, 5.75], [-6.006, -10.043, 6.973], [-10.07, -10.134, 7.031], [-1.977, -1.991, 7.055], [-6.053, -2.106, 7.125], [-6.018, -5.979, 7.205], [-2.046, -5.881, 7.194], [-5.715, -8.12, 8.443], [-5.859, -11.992, 8.422], [-6.308, -0.045, 8.46], [-1.614, -3.893, 8.536], [-10.181, -8.169, 8.633], [-5.661, -3.992, 8.621], [-7.909, -8.151, 9.093], [-8.08, -12.11, 8.933], [-6.542, -3.728, 10.802], [-1.57, -3.518, 10.853], [-10.986, -8.885, 10.903], [-8.155, -10.398, 11.105], [-3.035, -5.842, 11.125], [-8.216, -0.856, 11.109], [-4.187, -1.866, 11.123], [-6.919, -6.636, 11.15], [-8.223, -2.572, 12.996], [-9.568, -9.804, 13.076], [-2.895, -7.372, 13.094], [-5.556, -2.621, 13.067], [-9.61, -5.006, 13.1], [-4.232, -9.78, 13.075], [-2.882, -2.615, 13.072], [-6.866, -9.83, 13.125], [-6.902, -5.004, 13.073], [-6.922, -0.183, 13.098], [-1.504, -0.169, 13.094], [-5.573, -7.418, 13.106], [-4.214, -0.146, 12.943], [-4.222, -5.026, 13.134], [-8.23, -7.398, 13.115], [-1.553, -1.773, 15.152], [-6.886, -1.771, 15.156], [-8.237, -8.977, 15.202], [-10.915, -8.993, 15.209], [-4.221, -11.364, 15.182], [-2.889, -4.166, 15.193], [-8.232, -4.176, 15.188], [-4.236, -6.581, 15.208], [-9.552, -11.387, 15.177], [-5.544, -8.978, 15.213], [-4.226, -1.766, 15.198], [-9.57, -6.581, 15.2], [-6.898, -6.583, 15.199], [-5.576, -4.159, 15.201], [-6.905, -11.393, 15.184], [-2.884, -2.579, 17.345], [-5.556, -2.579, 17.351], [-4.227, -4.99, 17.362], [-8.228, -2.586, 17.326], [-6.898, -4.99, 17.346], [-5.561, -7.392, 17.365], [-9.57, -4.986, 17.348], [-8.231, -7.392, 17.353], [-6.89, -9.807, 17.353], [-2.886, -7.394, 17.352], [-9.568, -9.808, 17.346], [-4.221, -0.186, 17.345], [-4.221, -9.799, 17.355], [-6.892, -0.182, 17.349], [-1.547, -0.186, 17.35], [-2.887, -4.169, 19.527], [-5.562, -4.166, 19.53], [-4.223, -6.574, 19.534], [-8.233, -4.166, 19.529], [-6.897, -6.575, 19.534], [-5.56, -8.98, 19.53], [-9.565, -6.571, 19.531], [-8.232, -8.979, 19.54], [-6.895, -11.382, 19.524], [-10.902, -8.977, 19.531], [-9.565, -11.384, 19.526], [-4.224, -1.764, 19.542], [-4.223, -11.382, 19.529], [-6.896, -1.766, 19.514], [-1.548, -1.767, 19.517], [-2.886, -2.601, 21.684], [-5.555, -2.603, 21.689], [-4.22, -5.008, 21.685], [-8.228, -2.602, 21.678], [-6.895, -5.009, 21.682], [-5.558, -7.409, 21.696], [-9.567, -5.006, 21.69], [-8.229, -7.413, 21.684], [-6.894, -9.818, 21.686], [-2.886, -7.41, 21.695], [-9.565, -9.816, 21.687], [-4.22, -0.197, 21.679], [-4.221, -9.818, 21.685], [-6.892, -0.201, 21.686], [-1.553, -0.201, 21.688], [-2.889, -4.186, 23.87], [-5.561, -4.195, 23.87], [-4.226, -6.589, 23.88], [-8.231, -4.184, 23.868], [-6.893, -6.595, 23.874], [-5.561, -8.992, 23.868], [-9.565, -6.587, 23.873], [-8.228, -8.991, 23.886], [-6.893, -11.387, 23.873], [-10.904, -8.991, 23.865], [-9.568, -11.39, 23.867], [-4.22, -1.781, 23.881], [-4.227, -11.395, 23.862], [-6.895, -1.784, 23.86], [-1.552, -1.784, 23.871]]}}, {"contact_face": "(0001)", "contact_strains_percent": [3.5, -0.4], "area_angstrom2": 80.3, "formula": "Os84Se43Zn39", "electron_barrier_eV": 1.41, "hole_barrier_eV": 0.88, "interface_energy_J_per_m2": 2.26, "rough_electron_barriers_at_the_semiconductors_upper_and_lower_faces_from_the_field_in_its_middle_eV": [1.59, 1.24], "k_mesh": [6, 2, 1], "largest_force_eV_per_angstrom": 0.189, "relaxation_settled": true, "thickest_mixed_layer_angstrom": 0.0, "contact_atoms": 84, "contact_atoms_over_3.6_angstrom_from_the_semiconductors": 60, "structure_from_the_learned_potential": {"lattice_angstrom": [[4.007, 4.007, 0.0], [-12.022, 8.015, 0.0], [-3.274, 5.242, 38.511]], "species": ["Os", "Os", "Os", "Os", "Os", "Os", "Os", "Os", "Os", "Os", "Os", "Os", "Os", "Os", "Os", "Os", "Os", "Os", "Os", "Os", "Os", "Os", "Os", "Os", "Se", "Se", "Se", "Se", "Zn", "Zn", "Zn", "Zn", "Se", "Se", "Se", "Se", "Se", "Zn", "Zn", "Zn", "Zn", "Zn", "Se", "Se", "Se", "Se", "Se", "Zn", "Zn", "Zn", "Zn", "Zn", "Se", "Se", "Se", "Se", "Se", "Zn", "Zn", "Zn", "Zn", "Zn", "Se", "Se", "Se", "Se", "Se", "Zn", "Zn", "Zn", "Zn", "Zn", "Se", "Se", "Se", "Se", "Se", "Zn", "Zn", "Zn", "Zn", "Zn", "Se", "Se", "Se", "Se", "Se", "Zn", "Zn", "Zn", "Zn", "Zn", "Se", "Se", "Se", "Se", "Se", "Zn", "Zn", "Zn", "Zn", "Se", "Zn", "Se", "Se", "Se", "Os", "Os", "Os", "Os", "Os", "Os", "Os", "Os", "Os", "Os", "Os", "Os", "Os", "Os", "Os", "Os", "Os", "Os", "Os", "Os", "Os", "Os", "Os", "Os", "Os", "Os", "Os", "Os", "Os", "Os", "Os", "Os", "Os", "Os", "Os", "Os", "Os", "Os", "Os", "Os", "Os", "Os", "Os", "Os", "Os", "Os", "Os", "Os", "Os", "Os", "Os", "Os", "Os", "Os", "Os", "Os", "Os", "Os", "Os", "Os"], "cartesian_positions_angstrom": [[-2.216, 4.196, -14.924], [-0.22, 6.217, -14.91], [-8.234, 8.245, -14.917], [-6.253, 10.229, -14.916], [-8.918, 10.906, -14.906], [0.436, 3.53, -14.893], [-1.541, 1.559, -14.886], [-7.572, 5.562, -14.905], [-10.91, 8.914, -14.896], [-4.918, 4.896, -14.89], [-2.904, 6.915, -14.883], [-5.552, 7.548, -14.868], [-3.356, 5.343, -12.858], [-8.738, 6.721, -12.864], [-1.321, 7.332, -12.838], [-6.731, 8.726, -12.84], [1.98, 3.999, -12.832], [-0.688, 4.649, -12.82], [-7.389, 11.324, -12.834], [-9.327, 9.381, -12.81], [-2.667, 2.675, -12.796], [0.001, 2.021, -12.724], [-5.978, 6.021, -12.72], [-4.041, 7.959, -12.695], [-7.721, 5.689, -10.936], [-0.259, 6.17, -10.927], [-7.771, 9.877, -10.869], [-4.306, 6.315, -10.841], [-1.386, 1.867, -10.491], [1.385, 2.131, -10.477], [-2.202, 5.993, -9.192], [-5.844, 10.036, -9.176], [2.001, 4.012, -8.831], [-2.002, 3.756, -8.554], [-10.011, 8.268, -8.546], [-6.032, 4.15, -8.384], [-5.984, 7.872, -8.369], [-8.069, 12.039, -7.21], [0.053, 3.994, -7.208], [-4.016, 3.916, -7.052], [-8.001, 8.107, -7.041], [-3.999, 8.013, -6.961], [0.0, 2.003, -5.733], [-8.031, 6.068, -5.637], [-8.028, 10.11, -5.674], [0.012, 5.924, -5.675], [-3.989, 5.95, -5.638], [-6.011, 10.018, -4.25], [-2.004, 6.011, -4.25], [-6.011, 6.011, -4.25], [2.004, 2.004, -4.25], [-2.004, 2.004, -4.25], [-10.018, 8.014, -2.834], [-2.004, 8.014, -2.834], [-6.011, 8.014, -2.834], [2.004, 4.007, -2.834], [-2.004, 4.007, -2.834], [-4.007, 8.014, -1.417], [0.0, 4.007, -1.417], [-4.007, 4.007, -1.417], [-8.014, 8.014, -1.417], [0.0, 0.0, -1.417], [-8.014, 6.011, 0.0], [0.0, 6.011, 0.0], [-4.007, 6.011, 0.0], [-8.014, 10.018, 0.0], [0.0, 2.004, 0.0], [-2.004, 6.011, 1.417], [2.004, 2.004, 1.417], [-2.004, 2.004, 1.417], [-6.011, 6.011, 1.417], [-6.011, 10.018, 1.417], [-2.004, 8.014, 2.834], [2.004, 4.007, 2.834], [-2.004, 4.007, 2.834], [-6.011, 8.014, 2.834], [-10.018, 8.014, 2.834], [0.0, 4.007, 4.25], [-8.014, 8.014, 4.25], [0.0, 0.0, 4.25], [-4.007, 4.007, 4.25], [-4.007, 8.014, 4.25], [-0.103, 6.029, 5.642], [-7.982, 10.009, 5.65], [-0.006, 1.974, 5.63], [-4.042, 6.041, 5.693], [-7.996, 6.006, 5.724], [-10.003, 9.996, 7.027], [-2.09, 1.945, 6.992], [-6.021, 10.038, 7.111], [-5.988, 5.937, 7.184], [-2.099, 6.08, 7.197], [1.815, 3.975, 8.403], [-1.756, 3.959, 8.28], [-9.772, 8.004, 8.523], [-5.784, 4.036, 8.621], [-6.089, 8.059, 8.708], [4.012, 4.074, 9.056], [-2.042, 3.789, 10.555], [-7.558, 7.379, 10.628], [-5.232, 9.151, 10.702], [-0.104, 2.049, 10.868], [-6.633, 4.616, 10.762], [-3.792, 5.771, 10.924], [0.329, 5.601, 10.963], [-8.208, 10.225, 10.97], [-1.895, 1.91, 12.74], [-7.94, 5.927, 12.762], [0.068, 3.866, 12.77], [-6.634, 10.576, 12.878], [-8.627, 8.603, 12.884], [-3.327, 7.195, 12.904], [-5.227, 5.29, 12.902], [-2.663, 4.632, 12.898], [-5.981, 7.892, 12.931], [2.743, 3.23, 12.934], [-0.645, 6.611, 12.935], [0.727, 1.233, 12.966], [-1.48, 3.44, 14.924], [-5.472, 9.476, 14.958], [-7.529, 7.437, 14.973], [0.512, 5.452, 14.956], [-6.845, 4.804, 14.976], [-0.848, 0.796, 14.972], [-10.152, 8.101, 14.994], [-2.171, 6.13, 14.995], [-8.16, 10.13, 14.994], [-4.163, 4.132, 14.992], [1.171, 2.806, 14.976], [-4.838, 6.798, 15.014], [2.73, 3.239, 17.146], [-6.615, 10.576, 17.152], [0.726, 1.232, 17.14], [-8.621, 8.579, 17.154], [-5.959, 7.919, 17.149], [-3.276, 7.253, 17.15], [-0.605, 6.574, 17.144], [-7.959, 5.908, 17.151], [-5.29, 5.236, 17.15], [-2.604, 4.564, 17.146], [0.052, 3.905, 17.135], [-1.946, 1.909, 17.132], [-8.171, 10.133, 19.303], [-5.5, 9.462, 19.301], [-10.177, 8.128, 19.298], [-7.504, 7.459, 19.296], [-4.832, 6.792, 19.29], [-2.159, 6.122, 19.289], [0.514, 5.454, 19.29], [-6.834, 4.788, 19.299], [-4.162, 4.121, 19.292], [-1.49, 3.45, 19.296], [1.178, 2.783, 19.288], [-0.822, 0.782, 19.286], [2.729, 3.242, 21.447], [-6.622, 10.588, 21.449], [0.722, 1.235, 21.45], [-8.627, 8.58, 21.444], [-5.951, 7.904, 21.441], [-3.282, 7.243, 21.441], [-0.61, 6.578, 21.435], [-7.952, 5.906, 21.443], [-5.285, 5.244, 21.441], [-2.615, 4.578, 21.44], [0.059, 3.907, 21.438], [-1.938, 1.893, 21.432]]}, "structure_relaxed_in_r2scan": {"lattice_angstrom": [[4.007, 4.007, 0.0], [-12.022, 8.015, 0.0], [-3.269, 5.244, 38.497]], "species": ["Os", "Os", "Os", "Os", "Os", "Os", "Os", "Os", "Os", "Os", "Os", "Os", "Os", "Os", "Os", "Os", "Os", "Os", "Os", "Os", "Os", "Os", "Os", "Os", "Se", "Se", "Se", "Se", "Zn", "Zn", "Zn", "Zn", "Se", "Se", "Se", "Se", "Se", "Zn", "Zn", "Zn", "Zn", "Zn", "Se", "Se", "Se", "Se", "Se", "Zn", "Zn", "Zn", "Zn", "Zn", "Se", "Se", "Se", "Se", "Se", "Zn", "Zn", "Zn", "Zn", "Zn", "Se", "Se", "Se", "Se", "Se", "Zn", "Zn", "Zn", "Zn", "Zn", "Se", "Se", "Se", "Se", "Se", "Zn", "Zn", "Zn", "Zn", "Zn", "Se", "Se", "Se", "Se", "Se", "Zn", "Zn", "Zn", "Zn", "Zn", "Se", "Se", "Se", "Se", "Se", "Zn", "Zn", "Zn", "Zn", "Se", "Zn", "Se", "Se", "Se", "Os", "Os", "Os", "Os", "Os", "Os", "Os", "Os", "Os", "Os", "Os", "Os", "Os", "Os", "Os", "Os", "Os", "Os", "Os", "Os", "Os", "Os", "Os", "Os", "Os", "Os", "Os", "Os", "Os", "Os", "Os", "Os", "Os", "Os", "Os", "Os", "Os", "Os", "Os", "Os", "Os", "Os", "Os", "Os", "Os", "Os", "Os", "Os", "Os", "Os", "Os", "Os", "Os", "Os", "Os", "Os", "Os", "Os", "Os", "Os"], "cartesian_positions_angstrom": [[-2.213, 4.201, -14.946], [-0.215, 6.21, -14.933], [-8.246, 8.223, -14.948], [-6.228, 10.24, -14.957], [-8.905, 10.908, -14.937], [0.448, 3.538, -14.922], [-1.538, 1.548, -14.914], [-7.574, 5.566, -14.959], [-10.908, 8.909, -14.932], [-4.927, 4.887, -14.928], [-2.889, 6.928, -14.931], [-5.553, 7.548, -14.896], [-3.36, 5.365, -12.927], [-8.713, 6.696, -12.901], [-1.319, 7.319, -12.87], [-6.738, 8.737, -12.902], [1.975, 4.014, -12.865], [-0.676, 4.689, -12.862], [-7.377, 11.324, -12.878], [-9.328, 9.376, -12.861], [-2.688, 2.663, -12.839], [0.002, 2.019, -12.758], [-5.974, 6.022, -12.71], [-4.026, 7.973, -12.71], [-7.716, 5.713, -10.953], [-0.267, 6.2, -10.922], [-7.775, 9.862, -10.91], [-4.296, 6.303, -10.89], [-1.383, 1.836, -10.539], [1.404, 2.141, -10.53], [-2.048, 5.986, -9.036], [-5.991, 10.052, -9.035], [2.002, 4.012, -8.842], [-2.005, 3.732, -8.543], [-10.023, 8.295, -8.533], [-6.029, 4.177, -8.375], [-5.998, 7.854, -8.38], [-8.086, 12.055, -7.202], [0.059, 3.983, -7.207], [-4.013, 3.927, -7.031], [-8.008, 8.098, -7.028], [-4.011, 8.017, -6.968], [-0.0, 2.008, -5.72], [-8.033, 6.064, -5.636], [-8.028, 10.112, -5.675], [0.013, 5.921, -5.675], [-3.989, 5.962, -5.637], [-6.011, 10.018, -4.25], [-2.004, 6.011, -4.25], [-6.011, 6.011, -4.25], [2.004, 2.004, -4.25], [-2.004, 2.004, -4.25], [-10.018, 8.014, -2.834], [-2.004, 8.014, -2.834], [-6.011, 8.014, -2.834], [2.004, 4.007, -2.834], [-2.004, 4.007, -2.834], [-4.007, 8.014, -1.417], [0.0, 4.007, -1.417], [-4.007, 4.007, -1.417], [-8.014, 8.014, -1.417], [0.0, 0.0, -1.417], [-8.014, 6.011, 0.0], [0.0, 6.011, 0.0], [-4.007, 6.011, 0.0], [-8.014, 10.018, 0.0], [0.0, 2.004, 0.0], [-2.004, 6.011, 1.417], [2.004, 2.004, 1.417], [-2.004, 2.004, 1.417], [-6.011, 6.011, 1.417], [-6.011, 10.018, 1.417], [-2.004, 8.014, 2.834], [2.004, 4.007, 2.834], [-2.004, 4.007, 2.834], [-6.011, 8.014, 2.834], [-10.018, 8.014, 2.834], [0.0, 4.007, 4.25], [-8.014, 8.014, 4.25], [0.0, 0.0, 4.25], [-4.007, 4.007, 4.25], [-4.007, 8.014, 4.25], [-0.105, 6.03, 5.646], [-7.98, 10.01, 5.645], [-0.022, 1.978, 5.625], [-4.041, 6.039, 5.692], [-7.984, 6.004, 5.716], [-10.018, 9.989, 6.999], [-2.099, 1.958, 6.999], [-6.005, 10.031, 7.097], [-5.984, 5.95, 7.193], [-2.109, 6.083, 7.202], [1.796, 3.968, 8.388], [-1.727, 3.966, 8.305], [-9.759, 8.013, 8.506], [-5.777, 4.038, 8.623], [-6.084, 8.068, 8.706], [4.019, 3.951, 8.866], [-2.149, 3.794, 10.562], [-7.459, 7.371, 10.688], [-5.255, 9.158, 10.732], [-0.095, 2.091, 10.906], [-6.644, 4.59, 10.759], [-3.815, 5.806, 10.954], [0.32, 5.584, 10.954], [-8.228, 10.234, 10.947], [-1.899, 1.914, 12.701], [-7.955, 5.924, 12.806], [0.071, 3.858, 12.742], [-6.646, 10.57, 12.883], [-8.608, 8.62, 12.894], [-3.304, 7.221, 12.934], [-5.246, 5.281, 12.926], [-2.669, 4.644, 12.931], [-5.974, 7.928, 12.928], [2.758, 3.223, 12.948], [-0.614, 6.596, 12.947], [0.724, 1.247, 13.004], [-1.474, 3.442, 14.938], [-5.481, 9.462, 14.988], [-7.497, 7.45, 14.989], [0.512, 5.463, 15.005], [-6.835, 4.803, 14.994], [-0.852, 0.792, 14.99], [-10.15, 8.105, 14.994], [-2.138, 6.143, 15.011], [-8.148, 10.127, 14.992], [-4.165, 4.114, 15.01], [1.18, 2.826, 14.982], [-4.836, 6.801, 15.027], [2.744, 3.235, 17.128], [-6.615, 10.587, 17.118], [0.738, 1.234, 17.108], [-8.615, 8.591, 17.113], [-5.948, 7.918, 17.126], [-3.273, 7.261, 17.122], [-0.596, 6.579, 17.131], [-7.946, 5.91, 17.115], [-5.287, 5.248, 17.121], [-2.595, 4.57, 17.131], [0.059, 3.914, 17.119], [-1.94, 1.916, 17.109], [-8.152, 10.118, 19.298], [-5.478, 9.45, 19.281], [-10.157, 8.114, 19.286], [-7.484, 7.442, 19.27], [-4.811, 6.779, 19.276], [-2.14, 6.111, 19.264], [0.529, 5.444, 19.287], [-6.816, 4.774, 19.28], [-4.143, 4.11, 19.271], [-1.474, 3.44, 19.275], [1.193, 2.768, 19.243], [-0.802, 0.768, 19.268], [2.73, 3.243, 21.435], [-6.615, 10.591, 21.448], [0.734, 1.245, 21.435], [-8.611, 8.578, 21.427], [-5.948, 7.908, 21.444], [-3.268, 7.247, 21.44], [-0.606, 6.585, 21.433], [-7.94, 5.914, 21.44], [-5.279, 5.244, 21.434], [-2.606, 4.59, 21.439], [0.071, 3.908, 21.416], [-1.932, 1.897, 21.406]]}}, {"contact_face": "(10-10)", "contact_strains_percent": [3.5, -1.6], "area_angstrom2": 48.2, "formula": "Os48Se27Zn22", "electron_barrier_eV": 1.87, "hole_barrier_eV": 0.42, "interface_energy_J_per_m2": 2.48, "rough_electron_barriers_at_the_semiconductors_upper_and_lower_faces_from_the_field_in_its_middle_eV": [1.96, 1.77], "k_mesh": [6, 4, 1], "largest_force_eV_per_angstrom": 0.073, "relaxation_settled": true, "thickest_mixed_layer_angstrom": 0.0, "contact_atoms": 48, "contact_atoms_over_3.6_angstrom_from_the_semiconductors": 32, "structure_from_the_learned_potential": {"lattice_angstrom": [[4.007, 4.007, 0.0], [-8.015, 4.007, 0.0], [-3.633, -0.494, 37.769]], "species": ["Os", "Os", "Os", "Os", "Os", "Os", "Os", "Os", "Os", "Os", "Os", "Os", "Os", "Os", "Os", "Os", "Se", "Se", "Se", "Zn", "Zn", "Se", "Se", "Se", "Zn", "Zn", "Zn", "Se", "Se", "Se", "Zn", "Zn", "Zn", "Se", "Se", "Se", "Zn", "Zn", "Zn", "Se", "Se", "Se", "Zn", "Zn", "Zn", "Se", "Se", "Se", "Zn", "Zn", "Zn", "Se", "Se", "Se", "Zn", "Zn", "Zn", "Se", "Se", "Se", "Zn", "Zn", "Se", "Se", "Se", "Os", "Os", "Os", "Os", "Os", "Os", "Os", "Os", "Os", "Os", "Os", "Os", "Os", "Os", "Os", "Os", "Os", "Os", "Os", "Os", "Os", "Os", "Os", "Os", "Os", "Os", "Os", "Os", "Os", "Os", "Os", "Os"], "cartesian_positions_angstrom": [[-0.955, 4.908, -15.796], [-2.951, 2.913, -15.795], [-5.963, 5.913, -15.781], [-3.956, 7.92, -15.777], [-3.466, 5.422, -15.026], [-5.459, 3.413, -15.02], [1.558, 4.407, -15.011], [-0.447, 2.404, -14.998], [-1.961, 3.919, -13.492], [0.056, 5.898, -13.486], [-6.951, 4.908, -13.447], [-4.971, 6.919, -13.428], [0.478, 3.419, -12.717], [-1.456, 1.471, -12.709], [-2.443, 6.398, -12.7], [-4.422, 4.395, -12.68], [-4.54, 2.427, -11.143], [0.439, 1.541, -11.138], [-4.316, 6.284, -11.124], [-1.891, 3.416, -10.859], [2.044, 2.041, -8.836], [-2.001, 4.161, -8.624], [2.015, 4.289, -8.503], [-6.038, 3.808, -8.436], [-3.966, 3.919, -7.158], [-0.024, 4.039, -7.172], [3.977, 4.015, -7.009], [-4.006, 5.953, -5.676], [-0.002, 2.053, -5.663], [0.001, 5.99, -5.655], [-2.004, 2.004, -4.25], [-2.004, 6.011, -4.25], [2.004, 2.004, -4.25], [-2.004, 4.007, -2.834], [-6.011, 4.007, -2.834], [2.004, 4.007, -2.834], [0.0, 0.0, -1.417], [0.0, 4.007, -1.417], [-4.007, 4.007, -1.417], [0.0, 2.004, 0.0], [0.0, 6.011, 0.0], [-4.007, 6.011, 0.0], [-2.004, 6.011, 1.417], [2.004, 2.004, 1.417], [-2.004, 2.004, 1.417], [-6.011, 4.007, 2.834], [2.004, 4.007, 2.834], [-2.004, 4.007, 2.834], [0.0, 4.007, 4.25], [-4.007, 4.007, 4.25], [-8.014, 4.007, 4.25], [-0.021, 6.01, 5.663], [-3.992, 5.996, 5.663], [0.006, 2.017, 5.65], [-6.004, 5.885, 7.108], [-2.01, 2.075, 7.08], [-1.996, 6.059, 7.166], [2.218, 4.026, 8.296], [-6.077, 3.975, 8.552], [-2.279, 4.007, 8.556], [1.315, 4.374, 10.377], [-1.53, 3.785, 10.754], [-4.417, 6.254, 10.969], [0.342, 1.464, 11.004], [-4.728, 2.645, 10.954], [-1.581, 1.467, 12.544], [0.389, 3.415, 12.541], [-4.53, 4.438, 12.581], [-2.569, 6.368, 12.559], [-5.072, 6.937, 13.295], [-7.078, 4.914, 13.32], [-0.062, 5.93, 13.333], [-2.077, 3.916, 13.364], [1.433, 4.416, 14.866], [-5.59, 3.419, 14.886], [-3.579, 5.429, 14.909], [-0.569, 2.408, 14.902], [-6.079, 5.927, 15.646], [-4.084, 7.925, 15.65], [-1.071, 4.921, 15.658], [-3.08, 2.914, 15.661], [-4.585, 4.418, 17.254], [0.429, 3.417, 17.246], [-2.576, 6.427, 17.255], [-1.577, 1.412, 17.252], [-2.077, 3.92, 18.03], [-5.083, 6.924, 18.029], [-0.072, 5.92, 18.031], [-7.086, 4.923, 18.027], [-3.581, 5.42, 19.609], [1.428, 4.418, 19.611], [-5.584, 3.417, 19.603], [-0.576, 2.416, 19.607], [-1.073, 4.92, 20.386], [-4.083, 7.928, 20.38], [-3.08, 2.912, 20.384], [-6.088, 5.924, 20.383]]}, "structure_relaxed_in_r2scan": {"lattice_angstrom": [[4.007, 4.007, 0.0], [-8.015, 4.007, 0.0], [-3.616, -0.502, 37.787]], "species": ["Os", "Os", "Os", "Os", "Os", "Os", "Os", "Os", "Os", "Os", "Os", "Os", "Os", "Os", "Os", "Os", "Se", "Se", "Se", "Zn", "Zn", "Se", "Se", "Se", "Zn", "Zn", "Zn", "Se", "Se", "Se", "Zn", "Zn", "Zn", "Se", "Se", "Se", "Zn", "Zn", "Zn", "Se", "Se", "Se", "Zn", "Zn", "Zn", "Se", "Se", "Se", "Zn", "Zn", "Zn", "Se", "Se", "Se", "Zn", "Zn", "Zn", "Se", "Se", "Se", "Zn", "Zn", "Se", "Se", "Se", "Os", "Os", "Os", "Os", "Os", "Os", "Os", "Os", "Os", "Os", "Os", "Os", "Os", "Os", "Os", "Os", "Os", "Os", "Os", "Os", "Os", "Os", "Os", "Os", "Os", "Os", "Os", "Os", "Os", "Os", "Os", "Os"], "cartesian_positions_angstrom": [[-0.962, 4.928, -15.808], [-2.965, 2.92, -15.802], [-5.97, 5.919, -15.791], [-3.964, 7.927, -15.785], [-3.469, 5.422, -15.053], [-5.463, 3.42, -15.034], [1.552, 4.408, -15.025], [-0.454, 2.413, -15.044], [-1.952, 3.922, -13.497], [0.045, 5.904, -13.487], [-6.958, 4.911, -13.474], [-4.973, 6.925, -13.468], [0.471, 3.409, -12.746], [-1.456, 1.486, -12.746], [-2.46, 6.399, -12.722], [-4.422, 4.408, -12.704], [-4.562, 2.468, -11.141], [0.409, 1.536, -11.142], [-4.326, 6.298, -11.135], [-1.861, 3.398, -10.858], [2.057, 2.036, -8.721], [-1.995, 4.155, -8.631], [2.018, 4.293, -8.493], [-6.027, 3.79, -8.437], [-3.963, 3.919, -7.137], [-0.02, 4.042, -7.155], [3.981, 4.013, -6.997], [-4.005, 5.954, -5.677], [0.001, 2.052, -5.666], [0.003, 5.99, -5.654], [-2.004, 2.004, -4.25], [-2.004, 6.011, -4.25], [2.004, 2.004, -4.25], [-2.004, 4.007, -2.834], [-6.011, 4.007, -2.834], [2.004, 4.007, -2.834], [0.0, 0.0, -1.417], [0.0, 4.007, -1.417], [-4.007, 4.007, -1.417], [0.0, 2.004, 0.0], [0.0, 6.011, 0.0], [-4.007, 6.011, 0.0], [-2.004, 6.011, 1.417], [2.004, 2.004, 1.417], [-2.004, 2.004, 1.417], [-6.011, 4.007, 2.834], [2.004, 4.007, 2.834], [-2.004, 4.007, 2.834], [0.0, 4.007, 4.25], [-4.007, 4.007, 4.25], [-8.014, 4.007, 4.25], [-0.016, 6.006, 5.666], [-3.99, 6.0, 5.657], [0.001, 2.026, 5.653], [-6.007, 5.918, 7.072], [-2.012, 2.072, 7.076], [-1.997, 6.068, 7.135], [2.254, 4.038, 8.324], [-6.076, 4.002, 8.508], [-2.291, 4.012, 8.547], [1.278, 4.443, 10.387], [-1.576, 3.723, 10.762], [-4.422, 6.25, 10.977], [0.337, 1.473, 11.011], [-4.714, 2.604, 10.954], [-1.574, 1.478, 12.556], [0.386, 3.412, 12.556], [-4.543, 4.416, 12.59], [-2.565, 6.36, 12.564], [-5.072, 6.926, 13.32], [-7.08, 4.915, 13.342], [-0.062, 5.921, 13.327], [-2.072, 3.905, 13.364], [1.443, 4.411, 14.861], [-5.589, 3.415, 14.889], [-3.572, 5.424, 14.916], [-0.57, 2.404, 14.926], [-6.073, 5.924, 15.642], [-4.082, 7.92, 15.64], [-1.061, 4.928, 15.655], [-3.082, 2.91, 15.659], [-4.582, 4.415, 17.262], [0.446, 3.425, 17.252], [-2.568, 6.428, 17.264], [-1.58, 1.4, 17.26], [-2.068, 3.916, 18.021], [-5.074, 6.92, 18.029], [-0.07, 5.92, 18.03], [-7.083, 4.925, 18.024], [-3.571, 5.418, 19.617], [1.431, 4.419, 19.618], [-5.576, 3.416, 19.614], [-0.567, 2.416, 19.614], [-1.072, 4.917, 20.383], [-4.078, 7.922, 20.376], [-3.07, 2.916, 20.38], [-6.075, 5.926, 20.376]]}}], "notes_on_the_results": {"notes": ["in cells 1, 2 and 3 the two interfaces together are rich in the semiconductor's anions, as the search could choose among a face's endings and add atoms; a real contact with fewer to draw on could have another barrier", "the chemical potentials given are in the middle of the range that the two crystals allow; the search could add or remove atoms at those, as if from a reservoir, and the interface energy includes what that gained; had the two crystals been their only source, with pure elements left over, the same cells would give about 2.9 J/m², or less if those elements reacted in turn", "the calculated gap is 0.2 to 0.4 eV narrower than the measured one"]}, "run_times": ["structure search with the learned potential PET-MAD, 5 runs (97 to 219 atoms): 530 to 958 s each on 16 vCPUs (AMD EPYC).", "r²SCAN relaxation in our DFT code (219 atoms): 454 s on 60 vCPUs (AMD EPYC).", "r²SCAN single point in our DFT code (219 atoms): 972 s on 60 vCPUs (AMD EPYC).", "r²SCAN relaxation in our DFT code, 2 runs (97 to 166 atoms): 184 to 1,382 s each on 16 vCPUs (AMD EPYC).", "r²SCAN single point in our DFT code (166 atoms): 180 s on 60 vCPUs (AMD EPYC).", "r²SCAN single point in our DFT code (97 atoms): 303 s on 16 vCPUs (Intel Xeon)."]}